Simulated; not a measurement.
{"formula": "Ag5GeTe6", "space_group": "C2/m", "property": "Bader charges", "method": {"name": "r²SCAN+rVV10, with Bader's analysis of the density", "program": "our DFT code", "known_error": "In our tests on over 100 crystals, our DFT code's and VASP's mean charges of an element differed by 0.01 e in the median, and by about 0.3 e at most, in perchlorates, where our DFT code's match a calculation with all the electrons."}, "notes": ["A Bader charge is not an oxidation state: in a salt it's usually smaller, and in an alloy it also counts how the atoms share the space.", "Our own script averages the atoms' charges, and gives any maximum of the density on a bond between two like atoms of a non-metal or metalloid to those atoms.", "Electrons between the atoms, as in an electride, count as an atom's unless the density has a maximum there.", "The values leave out spin–orbit coupling."], "values": {"mean_charges_e": {"Ag": 0.18, "Ge": 0.42, "Te": -0.22}, "mean_basin_volumes_Å3": {"Ag": 19.6, "Ge": 18.2, "Te": 29.6}}, "structure": {"cell": {"a": 7.144, "b": 12.307, "c": 7.114, "beta": 110.17}, "sites": [["Ag", "2a", 0, 0, 0], ["Ag", "4g", 0, 0.3402, 0], ["Ag", "4h", 0, 0.1707, 0.5], ["Ge", "2d", 0, 0.5, 0.5], ["Te", "4i", 0.2397, 0, 0.7317], ["Te", "8j", 0.2379, 0.3352, 0.7574]], "relaxed_in": "r²SCAN+rVV10", "starting_structure": "a calculated one from the Alexandria database"}, "ground_state": {"method": "r²SCAN+rVV10", "program": "our DFT code", "energy_above_hull_meV_per_atom": 32, "magnetic_order": "none"}, "run_times": {"this_property": ["Our DFT code, r²SCAN+rVV10 single point with Bader charges (12 atoms, 288 k-points): 37 s on 16 vCPUs (Intel Xeon)."]}}